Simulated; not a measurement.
{"formula": "Ag2CdSnS4", "space_group": "Pmn2_1", "property": "Seebeck coefficient against doping and temperature", "of": {"carriers": "electrons"}, "method": {"name": "Boltzmann equation at a constant relaxation time, on r²SCAN's bands with spin–orbit coupling and without rVV10", "program": "The DFT code and BoltzTraP2 26.3.1", "known_error": "In our tests on 18 doped crystals with gaps under 1 eV in r²SCAN, it missed 76 measured coefficients by 24 μV/K in the median, and nine in ten by under 100."}, "notes": ["BoltzTraP2 interpolated the bands from 125 k-points that symmetry leaves distinct, and misses further points near the edges by about 3 meV.", "Each mass is that of one parabolic band with as many electrons and the same conductivity or Seebeck coefficient. Those are of the electrons alone, and count the undoped crystal's own among them.", "The values without an axis are for grains of all orientations side by side.", "While one sign of carrier conducts, the coefficient depends on how the relaxation time changes with energy, and not on its length. The second set of values has scattering in proportion to the density of states, which in doped crystals missed measurements by more, nearly always falling short, and sometimes had the wrong sign.", "The highest power factor is sought among the dopings of 10¹⁷ to 10²¹ per cm³ that give the coefficient the carriers' own sign, and leave the Fermi level within 0.5 eV of the gap.", "Doping only moves the Fermi level in the static crystal's bands, which is crude at 10²¹ per cm³. Phonon drag and polarons are left out, and whether the crystal can be so doped or so heated isn't calculated.", "The remaining notes are on the crystal's structure and ground state.", "r²SCAN+rVV10 puts Cu's and Ag's filled d levels too high, so such a compound's gap is typically 0.6 to 1.1 eV too narrow, and can close."], "caution": "Some of these results are doubtful; see the notes after them.", "values": {"net_doping_per_cm3": [1e+18, 1e+19, 1e+20, 1e+21], "seebeck_coefficient_microvolt_per_K": {"300 K": [-249, -93, -27, null], "600 K": [-343, -163, -54, null], "900 K": [-372, -215, -81, null]}, "seebeck_coefficient_with_scattering_by_density_of_states_microvolt_per_K": {"300 K": [-195, -52, -4, null], "600 K": [-281, -106, -11, null], "900 K": [-323, -148, -22, null]}, "seebeck_coefficient_by_axis_microvolt_per_K": {"a": {"300 K": [-248, -93, -28, null], "600 K": [-342, -163, -56, null], "900 K": [-353, -215, -83, null]}, "b": {"300 K": [-249, -93, -27, null], "600 K": [-343, -164, -54, null], "900 K": [-384, -215, -81, null]}, "c": {"300 K": [-249, -93, -27, null], "600 K": [-342, -163, -53, null], "900 K": [-378, -214, -79, null]}}, "conductivity_over_relaxation_time_1e18_per_ohm_m_s": {"300 K": [0.18, 1.6, 10, null], "600 K": [0.16, 1.5, 10, null], "900 K": [0.16, 1.3, 9.7, null]}, "conductivity_over_relaxation_time_by_axis_1e18_per_ohm_m_s": {"a": {"300 K": [0.18, 1.6, 11, null], "600 K": [0.16, 1.5, 10, null], "900 K": [0.17, 1.4, 9.9, null]}, "b": {"300 K": [0.17, 1.5, 9.8, null], "600 K": [0.15, 1.4, 9.5, null], "900 K": [0.15, 1.3, 9.1, null]}, "c": {"300 K": [0.19, 1.7, 11, null], "600 K": [0.17, 1.5, 11, null], "900 K": [0.17, 1.4, 10, null]}}, "undoped_seebeck_coefficient_microvolt_per_K": {"600 K": -472, "900 K": -328}, "undoped_seebeck_coefficient_with_scattering_by_density_of_states_microvolt_per_K": {"600 K": -623, "900 K": -408}, "undoped_seebeck_coefficient_by_axis_microvolt_per_K": {"a": {"600 K": -293, "900 K": -214}, "b": {"600 K": -606, "900 K": -417}, "c": {"600 K": -565, "900 K": -379}}, "undoped_conductivity_over_relaxation_time_1e18_per_ohm_m_s": {"600 K": 0.003, "900 K": 0.063}, "undoped_conductivity_over_relaxation_time_by_axis_1e18_per_ohm_m_s": {"a": {"600 K": 0.0035, "900 K": 0.071}, "b": {"600 K": 0.0026, "900 K": 0.055}, "c": {"600 K": 0.003, "900 K": 0.064}}, "undoped_carriers_of_each_sign_per_cm3": {"600 K": 1.6e+16, "900 K": 3.9e+17}, "fermi_level_above_the_conduction_band_bottom_eV": {"300 K": [0.0, 0.1, 0.39, null], "600 K": [-0.07, 0.08, 0.38, null], "900 K": [-0.16, 0.03, 0.36, null]}, "conductivity_mass_in_electron_masses": {"300 K": [0.16, 0.18, 0.27, null], "600 K": [0.18, 0.19, 0.28, null], "900 K": [0.2, 0.21, 0.29, null]}, "seebeck_mass_in_electron_masses": {"300 K": [0.14, 0.15, 0.2, null], "600 K": [0.15, 0.16, 0.2, null], "900 K": [0.16, 0.17, 0.2, null]}, "highest_power_factor_over_relaxation_time_1e10_W_per_m_K2_s": {"300 K": 1.5, "600 K": 4.0, "900 K": 7.2}, "doping_at_that_power_factor_per_cm3": {"300 K": 5e+18, "600 K": 2e+19, "900 K": 3e+19}, "seebeck_coefficient_at_that_power_factor_microvolt_per_K": {"300 K": -136, "600 K": -134, "900 K": -135}, "gap_of_these_bands_eV": 0.75}, "structure": {"cell": {"a": 7.993, "b": 7.169, "c": 6.752}, "sites": [["Ag", "4b", 0.2461, 0.1727, 0], ["Cd", "2a", 0, 0.3463, 0.4821], ["Sn", "2a", 0, 0.6691, 0.9857], ["S", "2a", 0, 0.3555, 0.8596], ["S", "2a", 0, 0.6725, 0.3424], ["S", "4b", 0.2433, 0.838, 0.8715]], "relaxed_in": "r²SCAN+rVV10", "starting_structure": "a calculated one from the Open Quantum Materials Database"}, "ground_state": {"method": "r²SCAN+rVV10", "program": "dft", "energy_above_hull_meV_per_atom": 8, "magnetic_order": "none"}, "notes_on_the_results": {"notes": ["The undoped crystal's own electrons and holes change the coefficient by 10 μV/K or more up to 10¹⁸ per cm³ at 900 K, and the second set's often at heavier doping and lower temperature too. Those values hang on the gap, and on giving electrons and holes the same relaxation time. r²SCAN usually makes a gap too narrow. HSE06 gives these bands a gap of 1.41 eV.", "The bands have a gap of 0.75 eV, against a gap of 0.76 eV without spin–orbit coupling.", "Within 0.3 eV of their bottom, the conduction bands have minima at Γ (one valley).", "The undoped values hang on the gap, and the coefficient above all on the assumption that electrons and holes have the same relaxation time. At 600 K they hold only for a perfect crystal, since a real one's defects can outnumber so few carriers. At 300 K the gap is too wide for the sums to give them.", "A null Seebeck coefficient at one doping is where the Fermi level would lie over 0.5 eV beyond the gap, which wasn't calculated."]}, "run_times": {"this_property": ["r²SCAN single point, 2 runs (16 atoms): 20 s (36 k-points) and 34 s (96 k-points) on 4 vCPUs (AMD EPYC).", "r²SCAN single point with band energies (16 atoms, 72 k-points, bands at 93 k-points): 33 s on 16 vCPUs (AMD EPYC).", "r²SCAN single point with band energies (16 atoms, 72 k-points, bands at 4 k-points): 25 s on 4 vCPUs (AMD EPYC).", "r²SCAN+SOC single point with band energies, 4 runs (16 atoms, 54 k-points): from 26 s (bands at 26 k-points) to 83 s (bands at 45 k-points) on 16 vCPUs, summing to 3.2 min.", "BoltzTraP2, band interpolation and Boltzmann transport (16 atoms, 18 bands, 125 irreducible k-points): 8 s on 4 vCPUs (AMD EPYC).", "BoltzTraP2, band interpolation and search for valleys (16 atoms, 18 bands, 125 irreducible k-points): 6 s on 4 vCPUs (AMD EPYC).", "Together these used 66 vCPU-minutes."]}}